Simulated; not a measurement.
{"formula": "EuLu2Po4", "space_group": "P2/m", "property": "band gap", "method": {"name": "HSE06, without phonons or spin–orbit coupling", "program": "dft", "known_error": "In our tests on three rock-salt chalcogenides of divalent europium, HSE06's gap was 1 to 1.5 eV narrower than the measured one, and we have no test on its other compounds."}, "notes": ["Spin–orbit coupling, which is left out, may narrow or close this gap.", "In our tests on 27 insulators with polonium, it took 0.7 eV off the gap in the median, and up to 1.5.", "HSE06 with spin–orbit coupling isn't set up here for magnets.", "The remaining notes are on the crystal's structure and ground state.", "Nearly all the compounds of Po from which the hull is built are copies of like elements' compounds, so a missing competing phase is likelier than usual.", "r²SCAN puts Eu's filled 4f levels too high, which narrows the gap of a compound of divalent Eu or closes it, and its volume can be 5% too small."], "caution": "The crystal's structure or ground state is in some doubt; see the notes after the results.", "values": {"band_gap_eV": 0.69, "gap_type": "direct", "valence_top_at": "Γ", "conduction_bottom_at": "Γ", "least_direct_gap_eV": 0.69, "band_gap_with_spin_orbit_eV": null}, "structure": {"cell": {"a": 7.58, "b": 4.433, "c": 7.963, "beta": 107.82}, "sites": [["Eu", "1a", 0, 0, 0], ["Lu", "1f", 0, 0.5, 0.5], ["Lu", "1g", 0.5, 0, 0.5], ["Po", "2m", 0.2497, 0, 0.734], ["Po", "2n", 0.2668, 0.5, 0.262]], "relaxed_in": "r²SCAN+rVV10", "starting_structure": "a guess, made by putting other elements into another crystal's structure, with its cell estimated from like compounds, by learned potentials and a fit to DFT's volumes"}, "ground_state": {"method": "r²SCAN+rVV10", "program": "dft", "energy_above_hull_meV_per_atom": 18, "band_gap_eV": 0.0, "band_gap_with_spin_orbit_eV": 0.0, "magnetic_order": "ferromagnetic", "kind_of_order_is_decided_in_this_method": false}, "notes_on_the_results": {"notes": ["Both edges belong to the majority spin.", "The structure was relaxed as a metal's, since r²SCAN+rVV10 leaves it no gap.", "The remaining notes are on the crystal's structure and ground state.", "The magnetic order is undecided, since the lowest states are too close to rank with confidence.", "The ground state's bands, in r²SCAN+rVV10, touch or overlap only slightly, and that functional can close a real gap.", "Spin–orbit coupling takes the ground state's density of states at the Fermi level from 0.05 to 0.10 per eV per atom.", "r²SCAN+rVV10 can choose the wrong magnetic order in a metal."]}, "run_times": {"this_property": ["HSE06 single point with band energies, 3 runs (7 atoms, 54 k-points, spin-polarised): from 58 s to 93 s (both of those: bands at 9 k-points) on 16 vCPUs, summing to 4.0 min.", "PBEsol+U single point, 2 runs (7 atoms, 12 k-points, spin-polarised): 5 to 8 s each on 4 vCPUs (AMD EPYC).", "PBEsol+U search for the lowest filling of the orbitals (7 atoms, 12 k-points, spin-polarised, light settings): 22 s on 4 vCPUs (AMD EPYC).", "Together these used 66 vCPU-minutes."]}}